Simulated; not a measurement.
{"material": "amorphous Si₆₀K₂₁Ca₁₉ oxide", "family": "silicate glasses and oxynitrides", "design": {"base": "Si", "second": "K", "second_percent": 21, "third": "Ca", "third_percent": 19, "fourth": null, "fourth_percent": 0, "nitrogen": 0}, "nominal_atomic_percent": {"Ca": 7.62, "K": 8.42, "O": 59.92, "Si": 24.05}, "method": "One cell of this glass, which learned potentials quenched from the melt and DFT then relaxed. One cell's values scatter about the glass's. Springs kept the hot anions from pairing. So fast a quench leaves more disorder than a real glass has, and the composition may really crystallise or unmix. VASP then calculated the cells in r²SCAN+rVV10 at one k-point, without spin. A cell counts as relaxed if no force is over 0.15 eV/Å. A learned potential proposes how the ions follow a strain or a field, and directions in which it slides are pinned. That can leave one cell's modulus a fifth too high. The moduli are Voigt's averages, an upper bound. Neighbours are counted within 1.32 times the cation's usual distance to its three nearest anions, and their means are over the cations. The mean bond length averages each kind of bond's median. The formation energy is from the elements' crystals and molecules, whose runs had their own cutoff and k-meshes, with no correction. The electrons' responses are plain r²SCAN's. The spectrum is of independent electrons on a finer mesh, with the empty bands raised by HSE06's shift. Tauc's line is fitted where α is 30,000 to 200,000 per cm, and no gap is given where it ends well below the cells' lowest transitions. The index is at 633 nm, from ε∞ in a finite field, with that spectrum's dispersion.", "check_against_measurements": {"summary": "Against measurements on dense films and bulk glasses of oxides and oxynitrides, this method's mean error, and its root-mean-square error in a change, were: density 1% low and 5% (45 cases); Young's modulus 18% low and 21% (29 cases); index 1% high and 3% (34 cases); dielectric constant κ 3% low and 37% (76 cases); Tauc gap 13% low and 23% (31 cases, and 1 with no value). Over amorphous materials of all sorts, they were 1% high and 2% for 50 bond lengths, and 1% high and 13% for 53 coordination numbers. No formation energy or thermal conductivity was compared.", "properties": {"density": {"bar": "met", "least_change_taken_as_resolved": "12%"}, "Young's modulus": {"bar": "missed, with an error in a change of 21% (23% among films), against a bar of 11% and 64% for predicting no change", "least_change_taken_as_resolved": "26%"}, "refractive index": {"bar": "missed, with an error in a change of 4.1% among films, against a bar of 3.5% and 19% for predicting no change", "least_change_taken_as_resolved": "7%"}, "dielectric constant κ": {"bar": "missed, with an error in a change of 37% (45% among films), against a bar of 15% and 90% for predicting no change", "least_change_taken_as_resolved": "57%"}, "Tauc gap": {"bar": "missed, with an error in a change of 23%, against a bar of 9% and 39% for predicting no change", "least_change_taken_as_resolved": "26%"}, "mean bond length": {"bar": "missed, with an error in a change of 2.7% among films, against a bar of 2% and 22% for predicting no change", "least_change_taken_as_resolved": "4%"}, "mean coordination number": {"bar": "missed, with an error in a change of 13% (15% among films), against a bar of 10% and 69% for predicting no change", "least_change_taken_as_resolved": "17%"}}}, "atoms_in_the_cell": {"Ca": 8, "K": 8, "O": 60, "Si": 24}, "density_g_per_cm3": 2.575, "youngs_modulus_gpa": 60.993, "mean_coordination": 5.1, "mean_bond_length_angstrom": 2.181, "formation_energy_ev_per_atom": -2.988, "static_dielectric_constant": 6.858, "refractive_index": 1.557, "tauc_gap_ev": 6.303, "bulk_modulus_gpa": 44.489, "shear_modulus_gpa": 23.984, "electronic_dielectric_constant": 2.391, "hse06_gap_between_levels_at_gamma_ev": 5.712, "failures": [], "structure_from_the_learned_potential": {"cubic_cell_side_angstrom": 11.368, "positions_angstrom": {"Ca": [[2.813, 6.672, 10.33], [4.573, 6.901, 5.537], [8.784, 9.056, 3.087], [7.183, 1.145, 4.97], [11.162, 5.747, 9.841], [1.032, 9.346, 9.491], [4.784, 1.246, 1.886], [5.295, 9.657, 2.911]], "K": [[9.045, 6.436, 0.829], [0.951, 8.979, 4.368], [1.08, 4.604, 4.416], [4.389, 9.177, 8.183], [6.42, 1.381, 8.618], [6.299, 9.336, 10.853], [6.276, 5.112, 9.733], [9.125, 10.211, 7.533]], "O": [[3.321, 2.164, 10.213], [10.834, 8.257, 2.187], [3.4, 3.219, 4.979], [9.302, 6.07, 4.821], [8.73, 7.268, 7.142], [9.199, 4.121, 3.072], [2.183, 0.403, 8.409], [10.932, 4.631, 0.407], [10.864, 2.074, 10.957], [2.305, 11.153, 10.905], [6.735, 0.204, 2.031], [9.669, 8.683, 5.086], [5.377, 4.828, 5.01], [2.141, 10.895, 5.834], [8.809, 2.311, 9.277], [10.62, 2.652, 4.724], [1.817, 4.265, 9.605], [8.392, 1.734, 0.466], [5.575, 5.898, 1.196], [2.467, 7.387, 6.085], [11.234, 6.919, 6.307], [6.666, 10.941, 6.829], [10.153, 3.34, 7.244], [3.227, 8.788, 10.514], [9.254, 4.945, 9.232], [8.803, 1.471, 3.091], [4.043, 4.349, 2.709], [3.041, 3.054, 7.572], [3.796, 5.534, 8.501], [6.435, 8.268, 6.273], [3.798, 0.038, 3.681], [5.511, 3.15, 0.809], [1.657, 3.014, 0.656], [4.978, 7.366, 3.411], [8.828, 8.792, 10.95], [9.054, 1.131, 6.193], [6.436, 5.869, 6.89], [4.165, 0.985, 6.222], [7.703, 3.999, 5.177], [0.33, 10.15, 7.579], [6.993, 10.108, 4.376], [9.163, 10.783, 1.431], [11.06, 2.562, 2.179], [6.981, 8.106, 1.95], [11.21, 9.827, 0.055], [7.515, 3.771, 7.643], [1.521, 5.121, 7.107], [4.589, 11.336, 9.506], [5.5, 3.055, 6.69], [1.266, 7.243, 8.577], [4.597, 9.82, 5.535], [1.92, 9.219, 1.414], [4.326, 10.374, 1.076], [0.375, 1.324, 6.665], [5.627, 2.428, 3.753], [7.262, 5.832, 3.185], [9.422, 11.322, 10.227], [6.594, 7.643, 8.851], [3.563, 4.671, 0.066], [0.73, 7.392, 11.245]], "Si": [[6.279, 9.833, 5.789], [9.726, 7.298, 5.833], [1.33, 6.787, 7.023], [8.186, 0.721, 1.727], [7.12, 7.27, 7.429], [2.635, 4.523, 8.132], [9.399, 1.554, 10.558], [9.598, 10.086, 11.327], [8.319, 5.028, 4.089], [3.167, 0.579, 9.722], [9.904, 2.672, 3.278], [0.457, 8.551, 0.98], [4.713, 3.684, 4.051], [10.334, 2.043, 6.251], [4.767, 4.459, 1.229], [6.55, 4.313, 6.339], [6.158, 6.832, 2.467], [1.218, 0.014, 7.132], [2.608, 3.459, 10.821], [3.982, 2.57, 6.362], [0.023, 3.161, 0.695], [3.636, 11.162, 5.229], [3.019, 9.874, 0.341], [8.975, 3.679, 8.331]]}}, "structure_relaxed_by_dft": {"cubic_cell_side_angstrom": 11.351, "positions_angstrom": {"Ca": [[2.818, 6.659, 10.314], [4.573, 6.907, 5.524], [8.771, 9.047, 3.099], [7.173, 1.162, 4.995], [11.142, 5.741, 9.836], [1.024, 9.318, 9.478], [4.757, 1.244, 1.872], [5.303, 9.654, 2.902]], "K": [[9.002, 6.393, 0.805], [0.941, 8.981, 4.363], [1.11, 4.591, 4.393], [4.374, 9.165, 8.162], [6.401, 1.393, 8.632], [6.283, 9.346, 10.829], [6.301, 5.15, 9.735], [9.107, 10.206, 7.539]], "O": [[3.318, 2.152, 10.188], [10.801, 8.24, 2.188], [3.394, 3.204, 4.966], [9.268, 6.083, 4.803], [8.727, 7.267, 7.14], [9.184, 4.114, 3.061], [2.19, 0.379, 8.394], [10.923, 4.612, 0.405], [10.869, 2.057, 10.926], [2.291, 11.135, 10.897], [6.705, 0.206, 2.003], [9.66, 8.694, 5.089], [5.361, 4.822, 5.008], [2.135, 10.873, 5.824], [8.8, 2.317, 9.266], [10.608, 2.649, 4.722], [1.808, 4.253, 9.589], [8.399, 1.743, 0.478], [5.563, 5.902, 1.179], [2.472, 7.391, 6.071], [11.222, 6.903, 6.278], [6.65, 10.93, 6.84], [10.142, 3.349, 7.239], [3.22, 8.768, 10.502], [9.228, 4.956, 9.229], [8.779, 1.46, 3.1], [4.042, 4.352, 2.7], [3.026, 3.033, 7.561], [3.798, 5.514, 8.486], [6.437, 8.26, 6.255], [3.783, 0.034, 3.667], [5.515, 3.144, 0.802], [1.67, 2.999, 0.666], [4.959, 7.361, 3.398], [8.817, 8.765, 10.907], [9.039, 1.132, 6.197], [6.434, 5.871, 6.872], [4.166, 0.973, 6.213], [7.689, 3.986, 5.167], [0.327, 10.114, 7.569], [6.996, 10.113, 4.372], [9.136, 10.76, 1.425], [11.035, 2.534, 2.171], [6.977, 8.102, 1.943], [11.189, 9.812, 0.057], [7.499, 3.773, 7.636], [1.528, 5.111, 7.079], [4.588, 11.299, 9.514], [5.492, 3.046, 6.678], [1.268, 7.223, 8.562], [4.598, 9.802, 5.523], [1.912, 9.195, 1.419], [4.319, 10.357, 1.08], [0.375, 1.321, 6.672], [5.623, 2.42, 3.74], [7.23, 5.81, 3.172], [9.397, 11.303, 10.206], [6.582, 7.648, 8.84], [3.56, 4.661, 0.062], [0.728, 7.378, 11.223]], "Si": [[6.278, 9.828, 5.784], [9.712, 7.296, 5.822], [1.333, 6.777, 7.002], [8.165, 0.722, 1.731], [7.116, 7.268, 7.42], [2.629, 4.507, 8.117], [9.392, 1.553, 10.541], [9.577, 10.064, 11.303], [8.299, 5.021, 4.077], [3.163, 0.565, 9.713], [9.886, 2.663, 3.276], [0.447, 8.532, 0.982], [4.707, 3.677, 4.041], [10.321, 2.047, 6.251], [4.767, 4.455, 1.219], [6.537, 4.31, 6.331], [6.144, 6.829, 2.456], [1.212, 0.002, 7.124], [2.608, 3.447, 10.803], [3.974, 2.557, 6.355], [0.036, 3.139, 0.695], [3.63, 11.137, 5.218], [3.009, 9.856, 0.349], [8.96, 3.685, 8.324]]}}, "run_times": ["melt and quench on the learned potential PET-MAD-S 1.6 (with VASP's single points, to correct its pressure), 6 runs (97 to 101 atoms): 4,180 to 4,886 s each on 4 vCPUs (Intel Xeon).", "r²SCAN+rVV10 relaxation in VASP, 6 runs (97 to 101 atoms): 329 to 1,435 s each on 16 vCPUs (AMD EPYC, Intel Xeon).", "r²SCAN response to a field in VASP, 4 runs (97 to 101 atoms): 962 to 2,246 s each on 16 vCPUs (AMD EPYC, Intel Xeon).", "r²SCAN response to a field in VASP (again, by damped steps, as the Born charges had missed their sum rule), 2 runs (98 to 100 atoms): 1,290 to 2,530 s each on 16 vCPUs (AMD EPYC, Intel Xeon).", "r²SCAN+rVV10 force constants in VASP, 4 runs (97 to 101 atoms): 521 to 732 s each on 16 vCPUs (AMD EPYC, Intel Xeon).", "r²SCAN+rVV10 elastic constants in VASP, 6 runs (97 to 101 atoms): 994 to 1,641 s each on 16 vCPUs (AMD EPYC).", "HSE06 levels in VASP, 4 runs (97 to 101 atoms): 164 to 233 s each on 16 vCPUs (AMD EPYC, Intel Xeon).", "r²SCAN optical spectrum in VASP, 4 runs (97 to 101 atoms): 440 to 1,140 s each on 16 vCPUs (AMD EPYC, Intel Xeon)."]}